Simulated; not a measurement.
{"formula": "CsCaCl3", "space_group": "Pm-3m", "property": "the gap and the moments in HISS, a hybrid with two range separations", "method": {"name": "a middle-range hybrid, starting from the crystal as relaxed in r²SCAN+rVV10", "program": "dft", "run_in": "HISS", "in_general": "HISS has exact exchange only at middle range (Lucero et al., 2012). Spin–orbit coupling and zero-point motion are left out. Allowing for those, in our tests it usually beat HSE06 in main-group semiconductors above 1.5 eV (tetrahedral ones mostly within 0.3), copper and silver halides, and wide-gap ionic crystals, though there it stays too narrow. Narrower gaps were too wide, and transition-metal oxides' by up to 3 eV. The DFT code gives the levels and the moments, and our own scripts find the band edges among them.", "caveats": ["The authors of HISS fitted its three parameters partly to the band gaps of a small set of solids, and this crystal may have been among them."]}, "notes": ["The DFT code calculated the crystal as relaxed in r²SCAN+rVV10, with no atom moved, in HISS, which has exact exchange only at middle range, on PBE: at most 36%, where two electrons are 0.8 Å apart, and none where they meet or are far apart."], "values": {"band_gap_by_HISS_in_eV": 7.51, "excess_of_the_least_direct_gap_over_the_band_gap_by_HISS_in_eV": 0.22}, "structure": {"cell": {"a": 5.367}, "sites": [["Cs", "1a", 0, 0, 0], ["Ca", "1b", 0.5, 0.5, 0.5], ["Cl", "3c", 0, 0.5, 0.5]], "relaxed_in": "r²SCAN+rVV10", "starting_structure": "the ideal cubic perovskite, at the Materials Project's calculated volume"}, "notes_on_the_results": {"notes": ["Band gap (HISS): 7.51 eV, indirect, from R to Γ. The least direct gap is 7.73 eV, at Γ. r²SCAN+rVV10's own gap is 6.11 eV, and its least direct gap is 6.32 eV."]}, "run_times": {"this_calculation": ["HISS single point (5 atoms, 32 k-points): 7 s on 16 vCPUs (AMD EPYC)."]}}